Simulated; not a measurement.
{"formula": "LaBiO3", "space_group": "R-3", "property": "electronic permittivity and Born charges", "method": {"name": "HSE06 perturbation theory, with the ions held, on the structure from r²SCAN", "program": "dft", "known_error": "In our tests of HSE06 on 19 crystals without moments, the electronic permittivity was typically 2% from the measured one, and at worst 35% too low."}, "notes": ["The indices and the reflectance, at normal incidence, hold well below the gap and above the vibrations, and the polarisability is by Clausius and Mossotti's relation. A single permittivity is a mean over directions, and the single index and the reflectance follow from the mean electronic permittivity. The principal indices are listed lowest first, and the birefringence is their spread.", "Tensors have x along a and y in the plane of a and b, and a Born tensor is that of the atom at its site's listed position, with a row for each direction of the field.", "The structure's stability wasn't tested in HSE06.", "The values leave out spin–orbit coupling.", "The remaining notes are on the crystal's structure and ground state.", "With spin–orbit coupling a gap in r²SCAN is usually too narrow, so it needn't be nearer the real one than the gap without."], "caution": "The crystal's structure or ground state is in some doubt; see the notes after the results.", "values": {"electronic_permittivity": 4.57, "refractive_index": 2.14, "principal_refractive_indices": [2.084, 2.164, 2.164], "birefringence": 0.08, "reflectance_below_the_gap": 0.131, "electronic_polarisability_Å3_per_formula_unit": 11.2, "electronic_permittivity_tensor": [[4.68, 0, 0], [0, 4.68, 0], [0, 0, 4.34]], "born_charges_e": [{"site": "La", "mean": 4.22, "tensor": [[4.18, -0.29, 0], [0.29, 4.18, 0], [0, 0, 4.32]]}, {"site": "Bi", "mean": 4.0, "tensor": [[4.42, 0.13, 0], [-0.13, 4.42, 0], [0, 0, 3.17]]}, {"site": "O", "mean": -2.74, "tensor": [[-2.36, 0.39, -0.15], [0.28, -3.37, -0.91], [-0.54, -0.52, -2.49]]}]}, "structure": {"cell": {"a": 6.328, "c": 14.963}, "sites": [["La", "6c", 0, 0, 0.1304], ["Bi", "6c", 0, 0, 0.3525], ["O", "18f", 0.0354, 0.2782, 0.7429]], "relaxed_in": "r²SCAN", "starting_structure": "a calculated one from the Alexandria database"}, "ground_state": {"method": "r²SCAN", "program": "dft", "energy_above_hull_meV_per_atom": 84, "magnetic_order": "none"}, "notes_on_the_results": {"notes": ["The field's first k-mesh was too coarse, so HSE06's response is from a finer one.", "The remaining notes are on the crystal's structure and ground state.", "Another structure of this formula, one built by analogy with a form of LaAsO₃, in space group P2_1/m, lies 5 meV per atom below the crystal.", "Without spin–orbit coupling, a wide gap in r²SCAN of an oxide of Bi is typically within about 10% of the measured edge of absorption."]}, "run_times": {"this_property": ["HSE06 single point (10 atoms, 16 k-points): 10 s on 16 vCPUs (AMD EPYC).", "HSE06 DFPT permittivity and Born charges with their ground state, 2 runs (10 atoms): 3.0 min (16 k-points) and 5.1 min (4×4×4 k-mesh) on 16 vCPUs (AMD EPYC).", "Together these used 2.2 vCPU-hours."]}}